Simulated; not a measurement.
{"formula": "MgH2", "space_group": "P4_2/mnm", "property": "an insulator's quasiparticle gap, as photoemission measures it", "method": {"name": "G₀W₀, starting from the crystal as relaxed in r²SCAN", "program": "dft", "settings": {"start": "PBE"}, "as_run": ["G₀W₀ from PBE, by the DFT code, on the structure that r²SCAN relaxed in the DFT code, with the screening's full dependence on frequency and without spin–orbit coupling or phonons."], "by_quantity": ["band gap, least direct gap: G₀W₀ from PBE"], "in_general": "One step of many-body perturbation theory corrects a starting functional's band edges for screened exchange and correlation. Excitons, phonons and spin–orbit coupling, which usually lower absorption edges, are left out. Started from r²SCAN it averaged 0.1 eV above 24 simple solids' measured gaps, and started from HSE06 0.3, scattering by 0.2. From r²SCAN, shallow filled d levels left gaps too narrow, by 1.4 eV in CuCl and 0.5 in ZnO, probably partly because our basis is incomplete. The DFT code calculates the quasiparticle levels. Our own scripts extrapolate them in plane waves and k-points, interpolate the corrections onto the crystal's denser bands, and for heavy atoms may estimate spin–orbit coupling from its effect in r²SCAN.", "caveats": ["One step of GW depends on its start. From PBE it usually leaves gaps too narrow, most with shallow filled d levels, or where it more than doubles PBE's gap."]}, "notes": ["G₀W₀ from PBE, by the DFT code, on the structure that r²SCAN relaxed in the DFT code, with the screening's full dependence on frequency and without spin–orbit coupling or phonons."], "caution": "Some of these results are doubtful; see the notes after them.", "values": {"band_gap_by_G₀W₀_from_PBE_in_eV": 5.93, "least_direct_gap_by_G₀W₀_from_PBE_in_eV": 6.82, "excess_of_the_least_direct_gap_over_the_band_gap_by_G₀W₀_from_PBE_in_eV": 0.88}, "structure": {"cell": {"a": 4.484, "c": 2.997}, "sites": [["Mg", "2a", 0, 0, 0], ["H", "4f", 0.3047, 0.3047, 0]], "relaxed_in": "r²SCAN", "starting_structure": "a measured one from the Crystallography Open Database"}, "notes_on_the_results": {"notes": ["Band gap by G₀W₀: 5.93 eV, indirect, from a point near k = (0.14, 0.14, 0) to a point near k = (0.4, 0.4, 0.5). The least direct gap is 6.82 eV, at a point near k = (0.36, 0.36, 0.5). Here k is in the reciprocal axes of the conventional cell.", "In PBE, G₀W₀'s two edge states lie 3.77 eV apart. With bare exact exchange in place of PBE's exchange and correlation they would lie 11.4 eV apart, so screening takes back 5.5 eV. The quasiparticles' weights Z are 0.77 at the top and 0.82 at the bottom.", "Convergence: 128 k-points, with the screening and the empty bands cut off at 100 eV, give an unconverged 5.69 eV. Extrapolating the mesh, from 64 and 128 points, changes that by +0.02 eV. Extrapolating the basis, by runs with harder PAW files and cutoffs of up to 400 eV on a coarser mesh, and by a remainder that is fitted to higher cutoffs in small cells, changes it by +0.23 eV. An edge lies between the mesh's points, where the correction is interpolated. The numerical error is about ±0.06 eV, mostly from the basis."], "on_the_method": {"caveats": ["An edge lies between the mesh's points, where the correction is interpolated. The numerical error is about ±0.06 eV, mostly from the basis."], "uncertainty_of_the_calculation": {"band gap": "0.06 eV"}}}, "run_times": {"this_calculation": ["G₀W₀@PBE quasiparticle energies with their ground state, 6 runs (6 atoms): from 4 s (8 k-points, 149 bands, 100 eV screening cutoff) to 3.0 min (8 k-points, 1,107 bands, 400 eV screening cutoff) on 4 vCPUs, summing to 8.0 min.", "r²SCAN single point with band energies (6 atoms, 144 k-points, bands at 22 k-points): 1 s on 4 vCPUs (AMD EPYC).", "Together these used 32 vCPU-minutes."]}}